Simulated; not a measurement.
{"material": "amorphous Zr₀.₉Si₀.₁O₁.₇₁N₀.₁₉ on monolayer WS₂", "family": "amorphous insulators on monolayer channels", "design": {"channel": "WS2", "host": "Zr", "guest": "Si", "share": 0.1, "nitrogen": 0.1}, "what": "one cell of amorphous Zr₀.₉Si₀.₁O₁.₇₁N₀.₁₉", "formula": "Zr31N6O61Si4", "method": "Quenched from the melt with the learned potential PET-MAD, which also gave the vibrations, and relaxed with its cell in r²SCAN (our DFT code). The gap with vibrations is from one snapshot, so its difference from the gap at rest is noisy. A gap is at Γ. It passes over one filled level for every 20 anions, and up to as many empty ones that are spread over fewer than ten atoms. The optical permittivity is from r²SCAN in VASP.", "check_against_measurements": {"summary": "This method failed its check, against 20 barriers for holes by photoemission on MoS₂ and WS₂ of one or more layers. A change of insulator was 1.31 eV off (root mean square), where 0.5 was allowed and predicting no change gives 1.28. The values were 1.0 eV off, and the worst, one each of TiO₂ and ZnO, 2.5 eV. Three changes of channel on silica were 0.95 eV off, against 0.57. Six conduction edges by internal photoemission were from 0.4 eV too low to 1.4 eV too high. These figures are from before hydrogen was tethered to the anions in the melt. The channel's gap, which the barrier for electrons subtracts, is unchecked, as are the density, the permittivity and the bonds.", "properties": {}}, "caveats": ["By our own rule, a cell is partly crystallised if its cations' strongest Bragg peak is over half a perfect crystal's. Glassy ones have 0.15 to 0.4 of it, and some lie between.", "The hybrid's gaps of these glasses can miss those of real films by about 2 eV either way. Silica's is 9.9 eV against a measured 8.9 (Afanas'ev and Stesmans, 2000)."], "quench_ps": 13.8, "partly_crystallised": false, "density_g_cm3": 5.005, "optical_permittivity_zz": 4.581, "gap_ev": {"r2scan": 3.74, "hse06": 4.722, "dielectric_dependent_pbe0": 5.2, "dielectric_dependent_pbe0_with_vibrations": 5.032}, "cations": {"Si": {"anions_around": 4.0, "median_bond_angstrom": 1.656}, "Zr": {"anions_around": 6.387, "median_bond_angstrom": 2.137}}, "largest_force_left_ev_angstrom": 0.039, "structure_from_learned_potential": {"lattice_angstrom": [[11.011, 0.0, 0.0], [0.0, 11.011, 0.0], [0.0, 0.0, 11.011]], "sites_fractional": [["O", 0.1578, 0.0351, 0.0424], ["O", 0.2144, 0.4332, 0.2666], ["Zr", 0.456, 0.8547, 0.8132], ["O", 0.5921, 0.9421, 0.7099], ["Zr", 0.7467, 0.9088, 0.971], ["O", 0.3233, 0.8594, 0.1963], ["N", 0.5729, 0.5431, 0.6306], ["O", 0.8559, 0.5569, 0.9019], ["O", 0.9069, 0.5961, 0.1423], ["Zr", 0.3725, 0.5337, 0.3228], ["Si", 0.546, 0.6748, 0.5587], ["Zr", 0.9807, 0.4926, 0.7273], ["O", 0.0316, 0.5631, 0.5566], ["O", 0.4407, 0.3632, 0.2826], ["Zr", 0.778, 0.2226, 0.8128], ["O", 0.0656, 0.849, 0.9136], ["O", 0.3713, 0.031, 0.8931], ["Zr", 0.0788, 0.8289, 0.705], ["Zr", 0.0274, 0.0413, 0.9199], ["O", 0.8886, 0.0084, 0.0815], ["O", 0.7762, 0.7963, 0.8189], ["O", 0.0467, 0.6607, 0.7867], ["O", 0.3532, 0.7769, 0.9598], ["O", 0.9809, 0.9866, 0.7402], ["Zr", 0.4929, 0.7368, 0.0803], ["O", 0.7451, 0.3175, 0.9754], ["Zr", 0.8792, 0.6715, 0.4979], ["Zr", 0.6614, 0.7008, 0.3191], ["O", 0.4115, 0.4776, 0.8144], ["O", 0.7737, 0.5654, 0.3839], ["O", 0.0571, 0.4001, 0.863], ["O", 0.6261, 0.5144, 0.95], ["N", 0.5637, 0.9131, 0.9935], ["O", 0.652, 0.6354, 0.148], ["Zr", 0.5532, 0.0953, 0.5788], ["Si", 0.6263, 0.4006, 0.6099], ["O", 0.5513, 0.8353, 0.2376], ["Si", 0.3165, 0.121, 0.7851], ["Zr", 0.0777, 0.5789, 0.2222], ["Zr", 0.9252, 0.8462, 0.2104], ["Zr", 0.0582, 0.13, 0.3714], ["O", 0.22, 0.6429, 0.3439], ["Zr", 0.6931, 0.6055, 0.797], ["N", 0.7326, 0.355, 0.2173], ["O", 0.6766, 0.7445, 0.5326], ["Zr", 0.7706, 0.4889, 0.0737], ["Zr", 0.135, 0.4369, 0.4707], ["Zr", 0.2981, 0.2809, 0.1792], ["Zr", 0.9868, 0.6806, 0.972], ["O", 0.8269, 0.5769, 0.6607], ["O", 0.9557, 0.3679, 0.0901], ["O", 0.0966, 0.0796, 0.5382], ["O", 0.9024, 0.1963, 0.2854], ["O", 0.7879, 0.0344, 0.8507], ["O", 0.6764, 0.381, 0.7519], ["O", 0.5122, 0.3002, 0.601], ["O", 0.3189, 0.472, 0.4983], ["O", 0.563, 0.1355, 0.3822], ["N", 0.3752, 0.0717, 0.6509], ["O", 0.2591, 0.8666, 0.7424], ["O", 0.4984, 0.9434, 0.4813], ["O", 0.4231, 0.1126, 0.1793], ["Zr", 0.8428, 0.2065, 0.1054], ["Zr", 0.8426, 0.3698, 0.3715], ["O", 0.667, 0.1263, 0.1173], ["Zr", 0.5278, 0.3646, 0.8979], ["O", 0.1099, 0.5408, 0.037], ["O", 0.1665, 0.1257, 0.7978], ["O", 0.4021, 0.6065, 0.1613], ["O", 0.9111, 0.8232, 0.596], ["O", 0.9918, 0.4722, 0.343], ["O", 0.4421, 0.7581, 0.6281], ["O", 0.7929, 0.8209, 0.3308], ["O", 0.0005, 0.7216, 0.3517], ["O", 0.7219, 0.3578, 0.5071], ["O", 0.0089, 0.2891, 0.4743], ["O", 0.8487, 0.7837, 0.0493], ["O", 0.1629, 0.8171, 0.5323], ["O", 0.9075, 0.303, 0.7043], ["O", 0.4729, 0.2915, 0.0578], ["Zr", 0.513, 0.0941, 0.0033], ["Zr", 0.7825, 0.9319, 0.6876], ["O", 0.7343, 0.1105, 0.6338], ["O", 0.1873, 0.3099, 0.0432], ["O", 0.5553, 0.7124, 0.8563], ["N", 0.0922, 0.764, 0.1421], ["Zr", 0.5789, 0.2471, 0.239], ["O", 0.0418, 0.9587, 0.3012], ["Zr", 0.2177, 0.8661, 0.045], ["Zr", 0.4487, 0.9736, 0.3046], ["Zr", 0.3533, 0.3953, 0.6703], ["Si", 0.0753, 0.3965, 0.0055], ["N", 0.1644, 0.3646, 0.6445], ["O", 0.287, 0.9592, 0.3939], ["O", 0.3649, 0.2586, 0.8076], ["O", 0.5887, 0.1833, 0.8614], ["Zr", 0.3288, 0.9071, 0.5695], ["O", 0.2069, 0.1908, 0.3014], ["O", 0.9306, 0.1929, 0.9309], ["Zr", 0.1707, 0.821, 0.3403], ["Zr", 0.0622, 0.2118, 0.6567], ["O", 0.4994, 0.6477, 0.4155]]}, "structure_after_r2scan": {"lattice_angstrom": [[11.013, 0.174, 0.206], [0.174, 10.948, -0.332], [0.206, -0.332, 11.024]], "sites_fractional": [["O", 0.1644, 0.0346, 0.0461], ["O", 0.2153, 0.4513, 0.2656], ["Zr", 0.4499, 0.8451, 0.8217], ["O", 0.572, 0.9344, 0.7149], ["Zr", 0.7534, 0.9071, 0.9582], ["O", 0.2906, 0.8832, 0.2155], ["N", 0.5932, 0.5471, 0.6308], ["O", 0.8561, 0.5485, 0.9034], ["O", 0.9091, 0.5948, 0.1462], ["Zr", 0.3731, 0.5509, 0.324], ["Si", 0.5553, 0.6728, 0.5624], ["Zr", 0.9977, 0.4777, 0.7234], ["O", 0.0593, 0.5635, 0.5652], ["O", 0.4353, 0.37, 0.287], ["Zr", 0.7762, 0.2124, 0.8107], ["O", 0.067, 0.844, 0.9161], ["O", 0.3785, 0.0362, 0.89], ["Zr", 0.0845, 0.8161, 0.7113], ["Zr", 0.0411, 0.0365, 0.9224], ["O", 0.8904, 0.0096, 0.0727], ["O", 0.7668, 0.7808, 0.8099], ["O", 0.0555, 0.6437, 0.7956], ["O", 0.3627, 0.7753, 0.9784], ["O", 0.0227, 0.9887, 0.741], ["Zr", 0.5189, 0.6953, 0.0561], ["O", 0.7411, 0.3178, 0.9694], ["Zr", 0.9046, 0.6509, 0.5002], ["Zr", 0.6617, 0.723, 0.3229], ["O", 0.4128, 0.4807, 0.8065], ["O", 0.7741, 0.578, 0.3882], ["O", 0.067, 0.3854, 0.8619], ["O", 0.6157, 0.5223, 0.9638], ["N", 0.5717, 0.911, 0.9906], ["O", 0.6688, 0.6354, 0.1588], ["Zr", 0.5462, 0.0999, 0.5618], ["Si", 0.6278, 0.3978, 0.6092], ["O", 0.5266, 0.8193, 0.2319], ["Si", 0.3231, 0.1276, 0.7901], ["Zr", 0.0777, 0.5924, 0.2268], ["Zr", 0.9187, 0.8631, 0.2045], ["Zr", 0.0472, 0.1485, 0.3673], ["O", 0.2269, 0.6699, 0.3332], ["Zr", 0.703, 0.5954, 0.7956], ["N", 0.7267, 0.3599, 0.2151], ["O", 0.6785, 0.757, 0.5425], ["Zr", 0.7748, 0.4888, 0.0739], ["Zr", 0.141, 0.42, 0.4577], ["Zr", 0.2977, 0.2855, 0.184], ["Zr", 0.9918, 0.6729, 0.9766], ["O", 0.8426, 0.5567, 0.6564], ["O", 0.9514, 0.3654, 0.0833], ["O", 0.0669, 0.0825, 0.5263], ["O", 0.9015, 0.2063, 0.2718], ["O", 0.7876, 0.0201, 0.8251], ["O", 0.6731, 0.3751, 0.7496], ["O", 0.511, 0.3042, 0.5972], ["O", 0.3167, 0.4749, 0.4994], ["O", 0.549, 0.1357, 0.377], ["N", 0.368, 0.0826, 0.6456], ["O", 0.2674, 0.8643, 0.752], ["O", 0.5006, 0.9359, 0.4729], ["O", 0.4165, 0.1155, 0.1797], ["Zr", 0.8385, 0.208, 0.099], ["Zr", 0.8392, 0.3853, 0.3666], ["O", 0.6658, 0.131, 0.112], ["Zr", 0.5201, 0.3643, 0.8988], ["O", 0.1135, 0.5322, 0.041], ["O", 0.1753, 0.1364, 0.8145], ["O", 0.4171, 0.5916, 0.1543], ["O", 0.9173, 0.8059, 0.6091], ["O", 0.9917, 0.499, 0.3596], ["O", 0.4448, 0.7517, 0.635], ["O", 0.7722, 0.8579, 0.3115], ["O", 0.992, 0.7436, 0.3564], ["O", 0.7184, 0.3489, 0.4968], ["O", 0.9872, 0.307, 0.4657], ["O", 0.8472, 0.7827, 0.0451], ["O", 0.1715, 0.8215, 0.5426], ["O", 0.9099, 0.2868, 0.7072], ["O", 0.4668, 0.2945, 0.0599], ["Zr", 0.5143, 0.0911, 0.0031], ["Zr", 0.7498, 0.9072, 0.6672], ["O", 0.7204, 0.0842, 0.6111], ["O", 0.1843, 0.3002, 0.0522], ["O", 0.5541, 0.6996, 0.8583], ["N", 0.0824, 0.7619, 0.1373], ["Zr", 0.5767, 0.2532, 0.2421], ["O", 0.0381, 0.9744, 0.2906], ["Zr", 0.2151, 0.8615, 0.0554], ["Zr", 0.4349, 0.9724, 0.3013], ["Zr", 0.3456, 0.3931, 0.6671], ["Si", 0.0779, 0.3889, 0.0052], ["N", 0.161, 0.3482, 0.6346], ["O", 0.2836, 0.9742, 0.417], ["O", 0.3682, 0.2666, 0.8139], ["O", 0.5876, 0.1821, 0.8602], ["Zr", 0.3373, 0.905, 0.5775], ["O", 0.2007, 0.2308, 0.3305], ["O", 0.9248, 0.1806, 0.9236], ["Zr", 0.1595, 0.8448, 0.3562], ["Zr", 0.0678, 0.1908, 0.6724], ["O", 0.5094, 0.6465, 0.4209]]}, "run_times": ["r²SCAN and HSE06 on the channel in our DFT code, 2 runs (3 to 12 atoms): 22 to 28 s each on 16 vCPUs (AMD EPYC, Intel Xeon).", "melt, quench and vibrations of the glass with PET-MAD, 6 runs (102 atoms): 2,022 to 2,582 s each on 4 vCPUs (AMD EPYC).", "r²SCAN relaxation of the glass in our DFT code, 6 runs (102 atoms): 144 to 319 s each on 16 vCPUs (AMD EPYC, Intel Xeon).", "levels of the glass in our DFT code, once with HSE06 and twice with dielectric-dependent PBE0, 6 runs (102 atoms): 202 to 369 s each on 16 vCPUs (AMD EPYC).", "melt and quench of the film with PET-MAD, 16 runs (125 atoms): 2,022 to 3,255 s each on 4 vCPUs (AMD EPYC).", "relaxation of the sheet on the film with PET-MAD and D3, 16 runs (161 atoms): 455 to 691 s each on 4 vCPUs (AMD EPYC).", "r²SCAN+rVV10 relaxation of the stack in our DFT code, 16 runs (161 atoms): 67 to 342 s each on 16 vCPUs (AMD EPYC, Intel Xeon)."]}